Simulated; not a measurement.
{"formula": "CuMnPu2O8", "space_group": "Cmmm", "property": "relaxed structure and formation energy", "method": {"name": "r²SCAN", "program": "dft", "known_error": "On compounds of Pa to Cm in our tests, with or without rVV10, it missed over 50 measured formation enthalpies by 0.07 to 0.08 eV per atom and 147 volumes by 2.2% on average."}, "notes": ["A learned potential took the relaxation's first steps, and DFT finished it. No distortion of lower symmetry was looked for, except any that an order of spins or orbitals brings, so the crystal may be unstable against one.", "The values with spin–orbit coupling rest on a further run, with no atom moved and the spins started along c. All the others leave it out. With Pa to Cm we haven't tested the coupling's effect on the formation energy against measurement, and it can differ much between functionals and between programs.", "The hull is built from a list of measured and predicted phases of these elements, in the same method. Most of those were relaxed by a learned potential and then loosely by DFT, which in a few left the potential's cell as it was.", "In our tests the cohesive energies of 22 transition metals missed by 0.4 eV per atom on average, and a compound carries its elements' errors in proportion.", "In our tests the cohesive energies of Th to Cm missed by up to 1 eV per atom.", "The density takes Pu's mass number as 244.", "The states at the Fermi level are averaged over about 0.1 eV.", "A label such as O1 counts that element's sites, in the structure's order.", "Our list of phases has no other structure of this formula, so none was compared.", "r²SCAN binds monovalent Cu in oxides too weakly against divalent Cu and the metal, by about 0.1 eV for each Cu atom in our test against measurement. So it makes Cu₂O unstable against CuO and Cu, though the real one is stable.", "A partly filled 5f shell has several states in r²SCAN, and a calculation can end in one that is up to 0.1 eV per atom above the lowest, with another gap and another ranking of the magnetic orders.", "The moments on plutonium are the spins alone, without the orbital moment, which opposes the spin and is usually as large or larger. The real moments on plutonium, and their order, may be quite different, or they may vanish.", "Plutonium has no stable isotope, so this crystal is radioactive.", "r²SCAN puts the filled 5f levels of plutonium too high and the empty ones too low, which can close a gap, and then makes its magnetic order unreliable.", "Without a U, r²SCAN can turn an insulating oxide or halide with moments into a metal.", "r²SCAN can give a metal moments that are too large, or that the real one lacks, and can choose the wrong order."], "structure": {"cell": {"a": 6.339, "b": 6.491, "c": 7.007}, "sites": [["Cu", "2a", 0, 0, 0], ["Mn", "2d", 0, 0, 0.5], ["Pu", "4l", 0, 0.5, 0.2494], ["O", "4g", 0.2955, 0, 0], ["O", "4h", 0.2907, 0, 0.5], ["O", "8n", 0, 0.1972, 0.2651]], "relaxed_in": "r²SCAN", "before_relaxation": {"source": "a calculated one from the Alexandria database", "space_group": "Cmmm", "cell": {"a": 6.602, "b": 6.647, "c": 6.931}, "sites": [["Cu", "2a", 0, 0, 0], ["Mn", "2d", 0, 0, 0.5], ["Pu", "4l", 0, 0.5, 0.248], ["O", "4g", 0.3004, 0, 0], ["O", "4h", 0.3048, 0, 0.5], ["O", "8n", 0, 0.2087, 0.2522]]}}, "values": {"formation_energy_eV_per_atom": -2.276, "energy_above_hull_meV_per_atom": 148, "cohesive_energy_eV_per_atom": 5.3, "band_gap_eV": 0.0, "states_at_fermi_level_per_eV_per_atom": 0.34, "unenhanced_sommerfeld_coefficient_mJ_per_K2_per_mol_of_atoms": 0.8, "density_g_per_cm3": 8.46, "volume_Å3_per_atom": 12.01, "magnetic_order": "ferrimagnetic", "kind_of_order_is_decided_in_this_method": true, "net_moment_μB_per_formula_unit": 8.0, "formation_energy_with_spin_orbit_eV_per_atom": -2.342, "band_gap_with_spin_orbit_eV": 0.0, "states_at_fermi_level_with_spin_orbit_per_eV_per_atom": 0.36, "dimensions_of_bonding": 3, "is_polar": false, "nearest_neighbours_Å": {"Mn–O": 1.84, "Cu–O": 1.87, "Pu–O": 1.97}, "neighbours": {"Cu": "6 O (2 at 1.87 and 4 at 2.26 Å, the nearest two 180° apart)", "Mn": "6 O (2 at 1.84 and 4 at 2.09 Å, the nearest two 180° apart) [MnO₆ octahedron, uneven bonds, angles 76 to 104°]", "Pu": "6 O (2 at 1.97, 2 at 2.18 and 2 at 2.20 Å) [PuO₆ octahedron, uneven bonds, angles 73 to 106°]", "O1": "1 Cu at 1.87 Å and 2 Pu at 2.18 Å", "O2": "1 Mn at 1.84 Å and 2 Pu at 2.20 Å", "O3": "1 Pu at 1.97 Å, 1 Mn at 2.09 Å and 1 Cu at 2.26 Å"}, "shortest_distances_of_other_pairs_Å": {"Pu–Pu": 3.5, "Cu–Mn": 3.5, "Cu–Pu": 3.62, "Mn–Pu": 3.62}, "lowest_mixture_of_other_formulas": [{"formula": "PuO2", "space_group": "Fm-3m", "share_of_atoms": 0.5, "formation_energy_eV_per_atom": -3.581, "structure_is_from": "the Materials Project"}, {"formula": "MnO2", "space_group": "P4_2/mnm", "share_of_atoms": 0.25, "formation_energy_eV_per_atom": -2.008, "structure_is_from": "the Materials Project"}, {"formula": "Cu3O4", "space_group": "P2_1/c", "share_of_atoms": 0.194, "formation_energy_eV_per_atom": -0.668, "structure_is_by_analogy": true}, {"formula": "O2", "space_group": "C2/m", "share_of_atoms": 0.056, "formation_energy_eV_per_atom": -0.028, "structure_is_from": "the Materials Project"}], "energy_above_that_mixture_meV_per_atom": 148}, "notes_on_the_results": {"notes": ["Through its 6 O, Cu shares edges with 2 Mn, and corners with 8 Pu. Through its 6 O, Mn shares edges with 2 Cu, and corners with 8 Pu. Through its 6 O, Pu shares edges with 2 Pu, and corners with 4 Cu and 4 Mn.", "The formation energy is relative to fcc Cu, antiferromagnetic δ-Mn (lower in r²SCAN than its usual form), distorted δ-Pu (not its usual form, antiferromagnetic in r²SCAN, unlike the real metal) and O₂ molecules."]}, "run_times": {"relaxation_and_ground_state": ["The learned potential PET-OMat, first guess at the structure, which DFT may not use (12 atoms): 7 s on 4 vCPUs (Intel Xeon).", "r²SCAN single point, 7 runs (12 atoms, spin-polarised): from 35 s (72 k-points) to 1.8 min (192 k-points, light settings) on 4 vCPUs (Intel Xeon), summing to 6.9 min.", "r²SCAN single point, 30 runs (spin-polarised): from 21 s (24 atoms, 96 k-points, light settings) to 11 min (24 atoms, 128 k-points, light settings) on 16 vCPUs, summing to 61 min.", "r²SCAN relaxation, 5 runs (spin-polarised): from 72 s (12 atoms, 256 k-points, 7 steps) to 4.2 min (48 atoms, 64 k-points, 7 steps) on 16 vCPUs, summing to 12 min.", "r²SCAN single point with band energies, 3 runs (12 atoms, 640 k-points, spin-polarised): from 59 s (bands at 18 k-points) to 74 s (bands at 274 k-points) on 16 vCPUs (Intel Xeon), summing to 3.4 min.", "r²SCAN single point with density of states (12 atoms, 128 k-points, 1,024-point k-mesh for the density of states, spin-polarised): 35 s on 16 vCPUs (Intel Xeon).", "r²SCAN+SOC single point with density of states (12 atoms, 128 k-points, 1,024-point k-mesh for the density of states): 3.1 min on 16 vCPUs (Intel Xeon).", "Together these used 22 vCPU-hours."]}}